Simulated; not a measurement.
{"formula": "Nb3VIr4", "space_group": "P2/m", "property": "Bader charges", "method": {"name": "r²SCAN, with Bader's analysis of the density", "program": "our DFT code", "known_error": "In our tests on over 100 crystals, our DFT code's and VASP's mean charges of an element differed by 0.01 e in the median, and by about 0.3 e at most, in perchlorates, where our DFT code's match a calculation with all the electrons."}, "notes": ["Sites are numbered by element in the order of the structure's list, and are given only where an element's atoms differ by 0.05 e or more.", "A Bader charge is not an oxidation state: in a salt it's usually smaller, and in an alloy it also counts how the atoms share the space.", "Our own script averages the atoms' charges, and gives any maximum of the density on a bond between two like atoms of a non-metal or metalloid to those atoms.", "Electrons between the atoms, as in an electride, count as an atom's unless the density has a maximum there.", "The values leave out spin–orbit coupling.", "The remaining notes are on the crystal's structure and ground state.", "r²SCAN can give a metal moments that are too large, or that the real one lacks, and can choose the wrong order."], "caution": "The crystal's structure or ground state is in some doubt; see the notes after the results.", "structure": {"cell": {"a": 4.763, "b": 2.839, "c": 9.333, "beta": 102.73}, "sites": [["Nb", "1a", 0, 0, 0], ["Nb", "2m", 0.2533, 0, 0.7471], ["V", "1g", 0.5, 0, 0.5], ["Ir", "1e", 0.5, 0.5, 0], ["Ir", "1f", 0, 0.5, 0.5], ["Ir", "2n", 0.2581, 0.5, 0.259]], "relaxed_in": "r²SCAN", "starting_structure": "a calculated one from the Alexandria database"}, "values": {"mean_charges_e": {"Nb": 1.24, "V": 1.19, "Ir": -1.23}, "charges_of_unlike_sites_e": {"Ir1": -1.26, "Ir2": -1.19, "Ir3": -1.23}, "mean_basin_volumes_Å3": {"Nb": 12.5, "V": 9.7, "Ir": 19.0}}, "ground_state": {"method": "r²SCAN", "program": "our DFT code", "energy_above_hull_meV_per_atom": 40, "magnetic_order": "ferromagnetic", "kind_of_order_is_decided_in_this_method": false}, "notes_on_the_results": {"notes": ["The remaining notes are on the crystal's structure and ground state.", "The magnetic order is undecided, since the lowest states are too close to rank with confidence."]}, "run_times": {"this_property": ["Our DFT code, r²SCAN single point with Bader charges (8 atoms, 864 k-points, spin-polarised): 63 s on 16 vCPUs (AMD EPYC)."]}}